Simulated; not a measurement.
{"formula": "Mg3Fe2O5", "space_group": "P-1", "property": "magnetic ground state among collinear orders", "method": {"name": "r²SCAN+U (U = 2.5 eV on Fe)", "program": "dft", "known_error": "On oxides and halides with a U in our tests, it told rightly whether a magnet has a net moment or is an antiferromagnet in 158 of 184, missed measured ordered moments by 0.3 μB on average, and gave an order to 10 of 11 that really have none. Its competing phases and elements may have used any of our builds. Put on one zero, their energies agreed within 0.13 meV per atom in nine of ten, but about one magnetic run in fifty ended in another state."}, "notes": ["The moments are spins alone, and a site's is that within a sphere whose radius is about 0.4 of its atom's shortest bond.", "A label such as O2 counts that element's sites, in the structure's order.", "The crystal's structure is within 0.1 Å of space group C2/m.", "In our tests on oxides, the gap in r²SCAN with a U missed measured ones by 0.5 eV on average, and was about as often too wide as too narrow."], "caution": "Some of these results are doubtful; see the notes after them.", "structure": {"cell": {"a": 4.204, "b": 5.233, "c": 5.254, "alpha": 80.08, "beta": 65.77, "gamma": 66.64}, "sites": [["Mg", "1a", 0, 0, 0], ["Mg", "2i", 0.2025, 0.3952, 0.1967], ["Fe", "2i", 0.4016, 0.7956, 0.4025], ["O", "1d", 0.5, 0, 0], ["O", "2i", 0.0914, 0.2129, 0.6031], ["O", "2i", 0.2897, 0.6112, 0.8141]], "relaxed_in": "r²SCAN+U (U = 2.5 eV on Fe)", "starting_structure": "a calculated one from the Materials Project"}, "values": {"magnetic_order": "antiferromagnetic", "kind_of_order_is_decided_in_this_method": true, "net_moment_μB_per_formula_unit": 0.0, "site_moments_μB": {"Fe": [3.43, -3.43], "O2": [0.03, -0.03], "O3": [0.07, -0.07]}, "list_of_orders": [{"order": "spins opposed in none of the Fe–Fe pairs at 2.98 Å, half at 3.03 Å, all at 4.22 Å, all at 4.30 Å and half at 5.20 Å", "energy_meV_per_magnetic_atom": -32}, {"order": "the ground state's order (spins opposed in none of the Fe–Fe pairs at 2.98 Å, half at 3.03 Å, all at 4.22 Å, all at 4.30 Å and all at 5.20 Å)", "energy_meV_per_magnetic_atom": -32}, {"order": "spins opposed in none of the Fe–Fe pairs at 2.98 Å, half at 3.03 Å, all at 4.22 Å, all at 4.30 Å and none at 5.20 Å", "energy_meV_per_magnetic_atom": -31}, {"order": "spins opposed in all of the Fe–Fe pairs at 2.98 Å, half at 3.03 Å, all at 4.22 Å, all at 4.30 Å and all at 5.20 Å", "energy_meV_per_magnetic_atom": -24}, {"order": "parallel spins", "energy_meV_per_magnetic_atom": 0}]}, "ground_state": {"method": "r²SCAN+U", "program": "dft", "energy_above_hull_meV_per_atom": 16}, "notes_on_the_results": {"notes": ["By their coarse meshes of k-points, the list's energies can be several meV off.", "Learned potentials relaxed some other structures of this formula and put them higher, and DFT didn't calculate them, so one may still be lower.", "The lowest calculated mixture of competing phases rests on the fitted energy of Fe, with which that metal's compounds are usually off by 0.1 eV for each of its atoms, and seldom by over 0.3. Alloys and other metal-rich compounds of Fe are left out in r²SCAN+U, and one of them might lower the mixture.", "Spins are parallel out to 2.98 Å, and opposed in half of the Fe–Fe pairs at 3.03 Å and in all at 4.20 Å. The spins form (110) layers 1.4 to 2.1 Å apart, two up and two down. The pairs that O bridges at over 140° are Fe–O–Fe at 4.20 Å (177°) and 4.31 Å (180°), all opposed.", "This is the lowest state found from 18 collinear starts. The list's distances and energies, per Fe, are from rougher runs with fewer k-points, on the structure relaxed from parallel spins. With the two compared states relaxed and with the full k-points, this state lies 33 meV per Fe below parallel spins. The list leaves out further states, from −24 up.", "The electrons with a U may settle in several states, and this is the lowest that a search found in this cell."]}}